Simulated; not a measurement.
{"formula": "Ba5Ga2Ge", "space_group": "I4/mcm", "property": "relaxed structure and formation energy", "method": {"name": "r²SCAN", "program": "dft", "known_error": "On alloys and other crystals with few anions or none in our tests, it missed measured formation enthalpies by 0.05 eV per atom and volumes by 1.5% on average. Its competing phases and elements may have used any of our builds. Put on one zero, their energies agreed within 0.13 meV per atom in nine of ten, but about one magnetic run in fifty ended in another state."}, "notes": ["The hull is built from a list of measured and predicted phases of these elements, in the same method. Most of those were relaxed by a learned potential and then loosely by DFT, which in a few left the potential's cell as it was.", "The states at the Fermi level are averaged over about 0.1 eV.", "A label such as Ba1 counts that element's sites, in the structure's order.", "The formation energy is relative to bcc Ba, α-Ga and diamond Ge.", "Our list of phases has no other structure of this formula, so none was compared."], "caution": "Some of these results are doubtful; see the notes after them.", "values": {"formation_energy_eV_per_atom": -0.458, "energy_above_hull_meV_per_atom": 32, "cohesive_energy_eV_per_atom": 2.93, "band_gap_eV": 0.0, "states_at_fermi_level_per_eV_per_atom": 0.47, "unenhanced_sommerfeld_coefficient_mJ_per_K2_per_mol_of_atoms": 1.11, "density_g_per_cm3": 4.77, "volume_Å3_per_atom": 39.12, "magnetic_order": "ferromagnetic", "kind_of_order_is_decided_in_this_method": false, "net_moment_μB_per_formula_unit": 1.68, "dimensions_of_bonding": 3, "is_polar": false, "nearest_neighbours_Å": {"Ga–Ga": 2.46, "Ba–Ga": 3.55, "Ba–Ge": 3.6}, "neighbours": {"Ba1": "4 Ga at 3.55 Å, 8 Ba at 4.01 Å and 2 Ge at 4.21 Å", "Ba2": "3 Ga (2 at 3.57 and 1 at 3.60 Å), 2 Ge at 3.60 Å and 8 Ba at 3.81 to 4.51 Å", "Ga": "1 Ga at 2.46 Å and 8 Ba (2 at 3.55, 4 at 3.57 and 2 at 3.60 Å)", "Ge": "10 Ba (8 at 3.60 and 2 at 4.21 Å)"}, "lowest_mixture_of_other_formulas": [{"formula": "Ba8Ga7", "space_group": "P2_13", "share_of_atoms": 0.536, "formation_energy_eV_per_atom": -0.468, "structure_is_from": "the Materials Project"}, {"formula": "Ba2Ge", "space_group": "Pnma", "share_of_atoms": 0.375, "formation_energy_eV_per_atom": -0.64, "structure_is_from": "the Materials Project"}, {"formula": "Ba", "share_of_atoms": 0.089}], "energy_above_that_mixture_meV_per_atom": 32}, "structure": {"cell": {"a": 8.624, "c": 16.83}, "sites": [["Ba", "4c", 0, 0, 0], ["Ba", "16l", 0.1848, 0.6848, 0.1472], ["Ga", "8h", 0.3992, 0.8992, 0], ["Ge", "4a", 0, 0, 0.25]], "relaxed_in": "r²SCAN", "before_relaxation": {"source": "a guess, made by putting other elements into a known structure and scaling its cell", "space_group": "I4/mcm", "cell": {"a": 8.841, "c": 16.251}, "sites": [["Ba", "4c", 0, 0, 0], ["Ba", "16l", 0.1775, 0.6775, 0.1376], ["Ga", "8h", 0.3883, 0.8883, 0], ["Ge", "4a", 0, 0, 0.25]]}}, "notes_on_the_results": {"notes": ["DFT reaches this structure both by itself and after a learned potential has taken the relaxation's first steps. No distortion of lower symmetry was looked for, except any that an order of spins or orbitals brings, so the crystal may be unstable against one.", "The magnetic order is undecided, since the lowest states are too close to rank with confidence. DFT often gives a metal weak moments that the real one lacks, so this one's may not be real."]}, "run_times": {"relaxation_and_ground_state": ["The learned potential PET-MAD, first guess at the structure, which DFT may not use (16 atoms): 15 s on 4 vCPUs (AMD EPYC).", "r²SCAN single point, 4 runs (16 atoms): from 15 s (16 k-points, spin-polarised) to 32 s (4×4×4 k-mesh, spin-polarised, light settings) on 4 vCPUs (AMD EPYC), summing to 86 s.", "r²SCAN single point, 8 runs (spin-polarised, light settings): from 8 s to 51 s (both of those: 16 atoms, 75 k-points) on 16 vCPUs, summing to 3.4 min.", "r²SCAN relaxation, 7 runs (16 atoms): from 12 s (147 k-points, 2 steps) to 38 s (75 k-points, spin-polarised, 6 steps) on 16 vCPUs (AMD EPYC), summing to 2.5 min.", "r²SCAN single point with band energies (16 atoms, 147 k-points, bands at 61 k-points, spin-polarised): 43 s on 16 vCPUs (AMD EPYC).", "Together these used 1.9 vCPU-hours."]}}